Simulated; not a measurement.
{"formula": "RbCuMoCl6", "space_group": "C2", "property": "orbital make-up of the electronic states", "method": {"name": "r²SCAN+U+rVV10 (U = 2.7 eV on Mo), with Löwdin's projections of the states", "program": "our DFT code", "known_error": "In our tests on eleven compounds of Cr to Ni, VASP's U, which acts on other orbitals than our DFT code's, gave the d states 1 to 9 points more of the valence edge, in one made the lowest empty state another band's, and moved the d states' centre up by up to 0.4 eV and the anion's p down by up to 0.6 in the five where those were compared, while another choice of orbitals often changes a share by 10 to 60% of itself."}, "notes": ["Our DFT code projects the states on free atoms' orbitals, made orthogonal by Löwdin's method, and our own script averages over energy, so counts and shares are approximate.", "A shell's centre is the mean energy of the middle 80% of its filled states, over all its element's atoms, and its marks are the means around their 10% and 90% points. Its count includes its share of the bonds, so a formally empty shell has one too.", "Energies are from the valence-band top, and states are counted down to −12 eV, or −17 for Rb 4p, Mo 4d and Cl 3p. A shell may have gaps between its marks, so its centre is a mean and needn't be a level. Weight in a distant band can pull a mark far out, and the centre too.", "The U lowers the filled states of the shell that it acts on and raises the empty ones, so these figures depend on its size.", "The shares of the highest filled and the lowest empty state are means over any states that are degenerate with them. Those within 0.3 eV can differ, since a flatter band nearby can outweigh that state.", "The rest of the states lies in shells that aren't named, such as most elements' outer s, or in no orbital, as between the atoms. Most metals' empty p shells aren't projected on, so their neighbours' counts and shares take in part of that weight.", "These states are calculated without spin–orbit coupling, which would split Rb 4p.", "The remaining notes are on the crystal's structure and ground state.", "r²SCAN binds monovalent Cu in halides too weakly against divalent Cu and the metal, by 0.3 to 0.5 eV for each Cu atom in our tests against measurement. So it makes the real CuCl, CuBr and CuI unstable, and halides with less Cu too stable.", "r²SCAN+U+rVV10 can choose the wrong magnetic order, or give one to a crystal that really has none."], "caution": "The crystal's structure or ground state is in some doubt; see the notes after the results.", "structure": {"cell": {"a": 6.512, "b": 10.592, "c": 7.324, "beta": 93.1}, "sites": [["Rb", "2a", 0, 0, 0], ["Cu", "2b", 0, 0.311, 0.5], ["Mo", "2b", 0, 0.6484, 0.5], ["Cl", "4c", 0.1345, 0.4686, 0.6902], ["Cl", "4c", 0.1696, 0.7958, 0.714], ["Cl", "4c", 0.1815, 0.1583, 0.6683]], "relaxed_in": "r²SCAN+U+rVV10 (U = 2.7 eV on Mo)", "starting_structure": "a calculated one from the Alexandria database"}, "values": {"filled_shells": {"Rb 4p": {"electrons_per_atom": 6.0, "centre_eV": -9.41, "lower_mark_eV": -9.4, "upper_mark_eV": -9.4}, "Cu 3d": {"electrons_per_atom": 9.4, "centre_eV": -2.2, "lower_mark_eV": -4.2, "upper_mark_eV": -0.7}, "Mo 4d": {"electrons_per_atom": 4.5, "centre_eV": -2.66, "lower_mark_eV": null, "upper_mark_eV": -0.2}, "Cl 3p": {"electrons_per_atom": 5.5, "centre_eV": -2.51, "lower_mark_eV": -4.3, "upper_mark_eV": -0.8}}, "shares_within_0.3_eV_of_the_valence_band_top_percent": {"Cl 3p": 54, "Mo 4d": 25, "Cu 3d": 20, "the rest": 2}, "shares_within_0.3_eV_of_the_conduction_band_bottom_percent": {"Cu 3d": 53, "Cl 3p": 41, "Mo 4d": 3, "the rest": 3}, "shares_of_the_highest_filled_state_percent": {"Cl 3p": 53, "Cu 3d": 33, "Mo 4d": 13, "the rest": 1}, "shares_of_the_lowest_empty_state_percent": {"Cu 3d": 54, "Cl 3p": 40, "Mo 4d": 2, "the rest": 4}}, "ground_state": {"method": "r²SCAN+U+rVV10", "program": "our DFT code", "energy_above_hull_meV_per_atom": 40, "magnetic_order": "antiferromagnetic"}, "notes_on_the_results": {"notes": ["Part of Mo 4d lies far down, among the s bands, which pull its lower mark down to −6.5 eV, so that isn't given as a value.", "The highest energy at which Rb 4p holds most of the states is −9.35 eV, and the next band begins 4.25 eV above that.", "The remaining notes are on the crystal's structure and ground state.", "The crystal's relaxation began in space group P312 with 9 atoms in the primitive cell, and didn't keep that symmetry.", "The gap in r²SCAN+U+rVV10 may be too narrow, but a U on Mo or W can also open a gap in a crystal that is really a metal."]}, "run_times": {"this_property": ["Our DFT code, r²SCAN+U+rVV10 single point with density of states (18 atoms, 60 k-points, 432-point k-mesh for the density of states, spin-polarised): 3.2 min on 16 vCPUs (Intel Xeon)."]}}